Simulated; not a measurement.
{"formula": "Pt6AuAl", "space_group": "P4/mmm", "property": "Bader charges", "method": {"name": "r²SCAN, with Bader's analysis of the density", "program": "our DFT code", "known_error": "In our tests on over 100 crystals, our DFT code's and VASP's mean charges of an element differed by 0.01 e in the median, and by about 0.3 e at most, in perchlorates, where our DFT code's match a calculation with all the electrons."}, "notes": ["Sites are numbered by element in the order of the structure's list, and are given only where an element's atoms differ by 0.05 e or more.", "A Bader charge is not an oxidation state: in a salt it's usually smaller, and in an alloy it also counts how the atoms share the space.", "Our own script averages the atoms' charges, and gives any maximum of the density on a bond between two like atoms of a non-metal or metalloid to those atoms.", "Electrons between the atoms, as in an electride, count as an atom's unless the density has a maximum there.", "The values leave out spin–orbit coupling."], "structure": {"cell": {"a": 3.925, "c": 7.93}, "sites": [["Pt", "1a", 0, 0, 0], ["Pt", "1b", 0, 0, 0.5], ["Pt", "4i", 0, 0.5, 0.262], ["Au", "1c", 0.5, 0.5, 0], ["Al", "1d", 0.5, 0.5, 0.5]], "relaxed_in": "r²SCAN", "starting_structure": "a calculated one from the Alexandria database"}, "values": {"mean_charges_e": {"Pt": -0.38, "Au": 0.03, "Al": 2.25}, "charges_of_unlike_sites_e": {"Pt1": -0.08, "Pt2": -0.53, "Pt3": -0.41}, "mean_basin_volumes_Å3": {"Pt": 16.9, "Au": 15.8, "Al": 4.8}}, "ground_state": {"method": "r²SCAN", "program": "our DFT code", "energy_above_hull_meV_per_atom": 44, "magnetic_order": "none"}, "run_times": {"this_property": ["Our DFT code, r²SCAN single point with Bader charges (8 atoms, 810 k-points): 20 s on 4 vCPUs (AMD EPYC)."]}}